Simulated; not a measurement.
{"formula": "Y3Se2S", "space_group": "Immm", "property": "relaxed structure and formation energy", "method": {"name": "r²SCAN", "program": "dft", "known_error": "On compounds other than oxides and halides in our tests, it missed measured formation enthalpies by 0.06 eV per atom and volumes by 1.6% on average. Its competing phases and elements may have used any of our builds. Put on one zero, their energies agreed within 0.13 meV per atom in nine of ten, but about one magnetic run in fifty ended in another state."}, "notes": ["A learned potential took the relaxation's first steps, and DFT finished it. No distortion of lower symmetry was looked for, except any that an order of spins or orbitals brings, so the crystal may be unstable against one.", "The hull is built from a list of measured and predicted phases of these elements, in the same method. Most of those were relaxed by a learned potential and then loosely by DFT, which in a few left the potential's cell as it was.", "In our tests the cohesive energies of 22 transition metals missed by 0.4 eV per atom on average, and a compound carries its elements' errors in proportion.", "The states at the Fermi level are averaged over about 0.1 eV.", "A label such as Y1 counts that element's sites, in the structure's order.", "The formation energy is relative to hcp Y (ferromagnetic in r²SCAN, unlike the real metal; the moments lower that metal by about 40 meV per Y atom), trigonal Se and orthorhombic S₈.", "Our list of phases has no other structure of this formula, so none was compared."], "values": {"formation_energy_eV_per_atom": -2.093, "energy_above_hull_meV_per_atom": 14, "cohesive_energy_eV_per_atom": 5.49, "band_gap_eV": 0.0, "states_at_fermi_level_per_eV_per_atom": 0.45, "unenhanced_sommerfeld_coefficient_mJ_per_K2_per_mol_of_atoms": 1.06, "density_g_per_cm3": 5.5, "volume_Å3_per_atom": 22.98, "magnetic_order": "none", "dimensions_of_bonding": 3, "is_polar": false, "nearest_neighbours_Å": {"Y–S": 2.72, "Y–Se": 2.84}, "neighbours": {"Y1": "2 S at 2.83 Å and 4 Se at 2.89 Å [YS₂Se₄ octahedron]", "Y2": "2 S at 2.72 Å, 4 Se (2 at 2.84 and 2 at 2.94 Å) and 1 Y at 3.67 Å [YS₂Se₄ octahedron, angles 86 to 95°]", "Se": "6 Y (2 at 2.84, 2 at 2.89 and 2 at 2.94 Å)", "S": "6 Y (4 at 2.72 and 2 at 2.83 Å)"}, "lowest_mixture_of_other_formulas": [{"formula": "Y6Se5S", "space_group": "C2/m", "share_of_atoms": 0.5, "formation_energy_eV_per_atom": -2.061, "structure_is_from": "Alexandria"}, {"formula": "Y2SeS", "space_group": "R-3m", "share_of_atoms": 0.5, "formation_energy_eV_per_atom": -2.153, "structure_is_from": "Alexandria"}], "energy_above_that_mixture_meV_per_atom": 14}, "structure": {"cell": {"a": 4.011, "b": 5.667, "c": 12.133}, "sites": [["Y", "2a", 0, 0, 0], ["Y", "4i", 0, 0, 0.3486], ["Se", "4j", 0.5, 0, 0.1715], ["S", "2d", 0.5, 0, 0.5]], "relaxed_in": "r²SCAN", "before_relaxation": {"source": "a calculated one from the Alexandria database", "space_group": "Immm", "cell": {"a": 4.027, "b": 5.679, "c": 12.195}, "sites": [["Y", "2a", 0, 0, 0], ["Y", "4i", 0, 0, 0.3494], ["Se", "4j", 0.5, 0, 0.172], ["S", "2d", 0.5, 0, 0.5]]}}, "notes_on_the_results": {"notes": ["Through its 4 Se and 2 S, each Y shares edges with 12 Y, and corners with 6 Y (Y–S/Se–Y 170 to 180°).", "The relaxed crystal is itself among the listed phases, one from Alexandria.", "No lower state came from starting with parallel or opposed spins."]}, "run_times": {"relaxation_and_ground_state": ["The learned potential PET-MAD, first guess at the structure, which DFT may not use (6 atoms): 12 s on 4 vCPUs (Intel Xeon).", "r²SCAN single point, 9 runs: from 9 s (6 atoms, 240 k-points, light settings) to 26 s (12 atoms, 120 k-points, spin-polarised, light settings) on 4 vCPUs (AMD EPYC), summing to 2.0 min.", "r²SCAN single point, 3 runs (12 atoms, spin-polarised, light settings): from 10 s to 12 s (both of those: 120 k-points) on 16 vCPUs (AMD EPYC), summing to 33 s.", "r²SCAN relaxation (6 atoms, 243 k-points, 5 steps): 20 s on 4 vCPUs (AMD EPYC).", "r²SCAN relaxation (6 atoms, 576 k-points, 3 steps): 13 s on 16 vCPUs (AMD EPYC).", "r²SCAN single point with band energies (6 atoms, 320 k-points, bands at 249 k-points): 9 s on 16 vCPUs (AMD EPYC).", "Together these used 25 vCPU-minutes."]}}